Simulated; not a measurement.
{"title": "A matched pair for the selective deposition of Ru: Ru(tmm)(CO)₃, with BuSH as the inhibitor, on Ru(0001) and on GaN", "precursor": "Ru(tmm)(CO)₃ [tricarbonyl(trimethylenemethane)ruthenium]", "inhibitor": "BuSH [butanethiol]", "co-reactant": "H₂ [hydrogen]", "series": ["Selective deposition: Ru(tmm)(CO)₃ [tricarbonyl(trimethylenemethane)ruthenium], after BuSH [butanethiol], on two surfaces. The first is bare Ru(0001), and the second is each member in turn"], "method": "Plane-wave PAW DFT, on periodic slabs. Learned potentials quenched any glass and proposed the poses and paths, and r²SCAN+rVV10 refined the lowest, so it gives the structures, bond lengths and charges. The other functionals' energies are single points on those structures, with hybrids only where the slab has a gap. A lower pose or path may exist, and only a few sorts of first reaction were searched. On a layer those were up to three sorts at what is left of the surface, and one attack on the inhibitor.", "known_errors": "Such calculations failed our test of whether they predict a measured selectivity. A kinetic rule, which we fixed beforehand, turned their energies into a call of growth on one surface, on the other, or with no selectivity. It was right for 22 of 50 published cases (44%), where always saying “no selectivity” is right for 25. Of the 25 selective cases it got 6 and had 3 backwards, and it called 9 of the other 25 selective. Where all the functionals agreed it was right for 19 of 38. On 24 further cases it got 11, as does that same guess. This tests the slabs, the energies and that rule together, and says nothing of any one energy's accuracy. The simpler comparisons of rates that are given here weren't tested themselves, and neither they nor the methods' agreement should be read as a forecast of whether or where a film grows. Each surface is one small, ideal patch, which is taken to stay as it is. A rate is that of the most reactive site that was found, however scarce, so a face with few such sites can seem as reactive as one with many. Steps, grain boundaries, dirt, later reactions, the precursor's decomposition in the gas and the growth of nuclei are left out, so a ratio of first steps' rates isn't a film's selectivity. This method's transition states missed our check against measurements: r²SCAN+rVV10 put 18 of 19, mostly of small molecules on silicon and metals, lower against the gas than experiments do, and was off by 0.38 eV on average (76% of their mean size, or 3.7 decades in a rate at 250 °C), and rev-vdW-DF2 by 0.30 eV (59%). A second check judged r²SCAN+rVV10's mean errors by pass marks that we fixed beforehand. Its measurements are mostly of small molecules, and its desorptions mostly of weakly bound ones, near 200 K. The 55 free-energy barriers to desorption from metals were 22% off, mostly too high, which passes, but is no better than guessing one value for all (rev-vdW-DF2 was 30% off, mostly too low, and misses). Without Au and Ag r²SCAN+rVV10's error is 32%, which would miss. The 31 on bare oxides and graphite were 18% off, which passes (rev-vdW-DF2 was 29% off, and misses). The 20 prefactors of desorption were 1.5 decades off, mostly too high, which only just passes, but is no better than guessing one value for all. The 16 free-energy barriers to a first reaction on metals were 26% off, mostly too low, which misses (rev-vdW-DF2 was 26% off, mostly too low, and misses). The 14 free-energy barriers to a layer's decomposition on metals were 51% off, mostly too high, which misses, and is no better than guessing one value for all (rev-vdW-DF2 was 50% off, and misses). The worst was four times too high, in a perfect layer that left its fragments no free site, and 3 more layers gave no value. The 10 chances that a precursor reacts at a collision were 4.2 decades off, too high in 8, which misses, and is no better than guessing one value for all (rev-vdW-DF2 was 4.0 decades off, too high in 8, and misses). About half of those references are our estimates from the dose that saturates a face, whereas the calculation is for its best site. The 12 chances that H₂ or CH₄ reacts at a collision with a metal were 1.6 decades off, too high in 12, which passes (rev-vdW-DF2 was 1.0 decades off, too high in 10, and passes). The 43 full layers' densities were 27% off, which misses. On metals the outcome was right for 42 of 43 molecules that react on heating, and 18 of 27 that leave whole, which misses. Another 5 of its slowest cases hadn't ended. No rate was checked for a precursor of Mo, Ru or Hf, on a native oxide, or for any precursor on a layer. The GaN slab isn't in its lowest form. The values here count from the slab as it was prepared, unless they say otherwise.", "definitions": "Energies are electronic ones, in eV, with no zero-point term. A binding energy, a top and a reaction energy count from the surface and the molecule apart, and are negative where they lie lower. A reaction's top is its highest saddle, or what stands in for one, and its products may lie higher still. Its barrier is that top above the whole molecule's bound state, as it's given. No barrier was searched between that state and the gas or a path's start, so the desorption barrier is taken as the binding's size. A reaction's values are those of the site where its path was followed, and its product may lie lower at another. A table of the fastest reaction's rates takes each method's own fastest at each temperature. But on a layer each reaction's way in from the gas was followed too, and gives the top where it's the harder step. A layer's loss counts from the intact layer, with any co-reactant apart. It's that of one of the better-held molecules, so a weaker one may go sooner, and the last ones later. A method that has no value for it is given r²SCAN+rVV10's in the fates. Those and the uptakes are a freshly dosed layer's, before any co-reactant. A star marks what is bound to the surface, and ·H a molecule or ligand that has taken up a hydrogen.", "rates": {"about": "Rates are by transition-state theory, from each named method's energies on r²SCAN+rVV10's structures, with a value for each temperature. The spread is the range of the methods' logarithms. rev-vdW-DF2 and optB88-vdW are close kin, so their agreement shows little. Gases are ideal, with their translation, rigid rotation, symmetry number and spin. Calculated vibrations are r²SCAN+rVV10's harmonic ones, of the whole molecule and of the surface's light atoms that it engages. A small imaginary one counts as real, and any under 50 cm⁻¹ is raised to that. Estimated vibrations come from a rule of ours, which turns a gas's rigid motions into soft vibrations and is fitted to calculated ones, so their prefactors are only typical ones. On 919 calculated states, most of them outside that fit, it misses the free energy's thermal part by 12% on average (about 13-fold in a rate at 280 °C), and by far more with bulky ligands, so it's shifted to match a like calculated state where there is one. For a bulky precursor that is bonded or reacting on an insulator's layer, that shift instead comes from fits of ours to how tightly its structure is held, made on about 4,000 calculated states. With each face left out in turn, they miss those states' thermal part by 5% on average (about threefold in a rate at 250 °C). They're less sure in the most crowded states, and at a top that is no saddle. On a conductor's layer the same fits are used, and are less sure, since they were made on insulators. They're corrected there by half of their mean miss on the clean face, for that precursor or else for others. Every site is taken to cover 0.2 nm², to match the calculated one, to ignore its neighbours and to trap each molecule that strikes it while it's empty. Desorption follows from that by detailed balance. “At once” marks a constant over kT/h, about 10¹³ s⁻¹, where this theory fails and no spread is given. A reaction's rate is how fast an unreacted site is converted for good, if that were its only reaction. A product can fall back until its by-product leaves, or until a further step uses it up, which is assumed to take a second. Only the time that a site spends unreacted is counted, so a rate can exceed that step's. A layer's group that leaves as a molecule counts as lost only once it's in the gas. An H atom that splits off an arriving molecule on a metal is assumed not to return. The rate includes the wait for a molecule, so it can't exceed the collisions, and methods that all reach that limit may still differ on the barrier. Tunnelling, other conformers and a weakly bound molecule's free gliding are left out, so the spread isn't the whole error. These are single steps on an ideal face, and not rates of growth.", "celsius": [150, 250, 350], "pressures_Pa": {"precursor": 10, "inhibitor": 100, "co-reactant": 100}}, "surfaces": {"Ru(0001)": {"is": "bare Ru(0001)", "work_function_eV": {"r²SCAN+rVV10": 5.15}}, "GaN": {"is": "GaN(0001), with OH on three in four of the top Ga atoms and H₂O on the rest", "note": "The slab is undoped, so the field of the crystal's spontaneous polarisation isn't screened by carriers.", "slab's_band_edges_from_the_vacuum_eV": {"r²SCAN+rVV10": {"highest_filled": -6.6, "lowest_empty": -3.56}, "HSE06-D3(BJ)": {"highest_filled": -7.2, "lowest_empty": -3.44}}}}, "precursor_on_the_clean_surfaces": {"Ru(0001)": {"cell": "1.01 nm², 64 atoms before the gas, 3×3 k-points and 540 eV", "doubts": ["Some of these results are doubtful; see the notes after them."], "whole_molecule": {"held_by": "10 bonds between its C and the face's Ru, 3 bonds between its Ru and the face's Ru and 1 bond between its O and the face's Ru", "shortest_distances_Å": {"its C to the face's Ru": 2.0, "its Ru to the face's Ru": 2.66, "its O to the face's Ru": 2.19}, "its_most_stretched_bond": "Ru–C, by 61%", "bader_charge_of_the_bound_molecule_e": -1.39, "binding_energy_eV": {"r²SCAN+rVV10": -4.17, "rev-vdW-DF2": -3.54, "optB88-vdW": -3.2, "spread": "0.97 eV (23%)"}, "vibrations": "calculated", "desorption": {"log10_prefactor_per_second_at_250_C": 18.9, "log10_rate_constant_per_second": {"r²SCAN+rVV10": [-32.3, -22.5, -15.8], "rev-vdW-DF2": [-24.7, -16.3, -10.7], "optB88-vdW": [-20.7, -13.1, -8.0], "spread": [11.6, 9.4, 7.8]}}}, "fastest_reaction_by_r²SCAN+rVV10_at_250_C": {"equation": "Ru(tmm)(CO)₃ → C₇H₅O₃Ru* + H*, by C–H scission", "doubts": ["Its top is the highest structure on the lowest way through all that DFT's search calculated, and may be no true saddle.", "Some of these results are doubtful; see the notes after them."], "sort": "scission of one of its C–H bonds", "lengths_at_its_top_Å": {"C–H, parting": 1.57}, "bader_charge_of_the_gas's_atoms_at_its_end_e": -1.74, "vibrations": "calculated", "log10_prefactor_per_second_at_250_C": 13.1, "notes_on_the_results": {"doubts": ["An approximate top stands in for its transition state, so its rate is rough."]}}, "other_reactions": [{"equation": "Ru(tmm)(CO)₃ → Ru(tmm)(CO)₂* + CO*", "doubts": ["Some of these results are doubtful; see the notes after them."], "notes_on_the_results": {"doubts": ["At 250 °C its product mostly falls back.", "Its top has no imaginary vibration among the atoms that were moved, so it's very flat, or needs more of the face to move.", "Its reaction energy is that of a lower form of the product, to which no way was calculated."]}}], "notes_on_the_results": {"doubts": ["The bound molecule has a bond far longer than in the gas (Ru–C, by 61%), so it's only loosely called whole. Its binding, and the barriers that count from it, are those of a molecule that has already opened or partly come apart."]}}}, "inhibitor_on_the_clean_surfaces": {"Ru(0001)": {"cell": "1.01 nm², 64 atoms before the gas, 3×3 k-points and 510 eV", "whole_molecule": {"held_by": "2 bonds between its S and the face's Ru", "shortest_distances_Å": {"its S to the face's Ru": 2.3}, "bader_charge_of_the_bound_molecule_e": -0.01, "binding_energy_eV": {"r²SCAN+rVV10": -2.08, "rev-vdW-DF2": -1.77, "optB88-vdW": -1.71, "spread": "0.37 eV (18%)"}, "vibrations": "calculated", "desorption": {"log10_prefactor_per_second_at_250_C": 18.3, "log10_rate_constant_per_second": {"r²SCAN+rVV10": [-5.8, -1.2, 1.9], "rev-vdW-DF2": [-2.1, 1.8, 4.5], "optB88-vdW": [-1.4, 2.4, 4.9], "spread": [4.4, 3.6, 3.0]}}}, "fastest_reaction_by_r²SCAN+rVV10_at_250_C": {"equation": "BuSH → SBu* + H*, by S–H scission", "sort": "scission of its S–H bond", "lengths_at_its_top_Å": {"S–H, parting": 1.4}, "bader_charge_of_the_gas's_atoms_at_its_end_e": -0.54, "reaction_energy_eV": {"r²SCAN+rVV10": -3.55, "rev-vdW-DF2": -3.14, "optB88-vdW": -3.02, "spread": "0.53 eV (15%)"}, "vibrations": "calculated", "log10_prefactor_per_second_at_250_C": 12.3}, "other_reactions": [{"equation": "BuSH → C₄H₉S* + H*, by C–H scission", "doubts": ["Some of these results are doubtful; see the notes after them."], "r²SCAN+rVV10": {"reaction_energy_eV": -2.51}, "notes_on_the_results": {"doubts": ["Its reaction energy is that of a lower form of the product, to which no way was calculated."]}}]}, "GaN": {"whole_molecule": {"held_by": "1 hydrogen bond between its S and the face's H and 1 hydrogen bond between its H and the face's O", "shortest_distances_Å": {"its S to the face's H": 2.25, "its H to the face's O": 2.01}, "bader_charge_of_the_bound_molecule_e": 0.03, "binding_energy_eV": {"r²SCAN+rVV10": -0.66, "rev-vdW-DF2": -0.58, "optB88-vdW": -0.75, "HSE06-D3(BJ)": -0.67, "ωB97M-V": -0.61, "spread": "0.17 eV (26%)"}, "vibrations": "calculated", "desorption": {"log10_prefactor_per_second_at_250_C": 17.3, "log10_rate_constant_per_second": {"r²SCAN+rVV10": [10.8, 12.1, 12.9], "rev-vdW-DF2": [11.7, 12.8, "at once"], "optB88-vdW": [9.7, 11.2, 12.2], "HSE06-D3(BJ)": [10.6, 11.9, 12.8], "ωB97M-V": [11.4, 12.5, "at once"], "spread": [2.0, 1.6, null]}}}, "fastest_reaction_by_r²SCAN+rVV10_at_250_C": {"equation": "OH* + BuSH → SBu* + H₂O", "sort": "condensation of its S–H with the face's O–H group", "lengths_at_its_top_Å": {"S–H, parting": 1.95, "H–O, forming": 0.99, "Ga–S, forming": 2.92}, "desorption_barrier_of_the_by_product_eV": {"r²SCAN+rVV10": 0.56, "rev-vdW-DF2": 0.5, "optB88-vdW": 0.53, "HSE06-D3(BJ)": 0.51, "ωB97M-V": 0.46, "spread": "0.10 eV (18%)"}, "vibrations": "calculated", "log10_prefactor_per_second_at_250_C": 10.6, "notes_on_the_results": {"doubts": ["A path with a saddle 0.56 eV lower was passed over, for its poorer product or its other stages."]}}}}, "inhibitor_layers": {"Ru(0001)": {"form": "a layer of C₄H₉S from BuSH, held by S–Ru bonds (BuSH → C₄H₉S* + ½ H₂)", "molecules_in_the_cell": 9, "molecules_per_nm2": 5.7, "height_Å": 7.7, "bonds_to_the_face": {"S–Ru": {"for_each_molecule": 2.8, "mean_Å": 2.37}}, "share_of_the_face_hidden_from_above": 0.99, "widest_opening_from_above_Å": 0.2, "widest_opening_with_one_missing_Å": 2.3, "energy_of_adding_the_first_eV": {"r²SCAN+rVV10": -2.93, "rev-vdW-DF2": -2.64, "optB88-vdW": -2.6, "spread": "0.33 eV (11%)"}, "loss_by_heat": {"equation": "C₄H₉S* → C₄H₉* + S*", "doubts": ["Some of these results are doubtful; see the notes after them."], "reaction_energy_eV": {"r²SCAN+rVV10": 0.16, "rev-vdW-DF2": 0.11, "optB88-vdW": 0.09, "spread": "0.07 eV (44%)"}, "vibrations": "calculated and estimated", "log10_rate_of_crossing_its_top_per_molecule_per_second": {"r²SCAN+rVV10": [4.7, 6.3, 7.4], "rev-vdW-DF2": [5.4, 6.8, 7.8], "optB88-vdW": [5.0, 6.5, 7.6], "spread": [0.7, 0.5, 0.4]}, "notes_on_the_results": {"doubts": ["By r²SCAN+rVV10 at 250 °C its product mostly falls back, so its rate of crossing is an upper limit on its decomposing by this path.", "In C₄H₉S* → C₄H₉* + S* nothing was followed to the gas. Its products were reached by no joined path, and may still lie far above their lowest places. So the molecule may decompose nearly as fast as it crosses that top.", "Its reaction energy is that of a lower form of the product, to which no way was calculated.", "The layer is crowded, in that its weakest molecule gains 1.0 eV less than a lone one in r²SCAN+rVV10. Any one molecule's loss can relieve that, so a fast loss may only thin the layer.", "Some states of C₄H₉S* → C₄H₈ + SH* were found at another of the layer's molecules than its first path, so the atoms that are listed for those may be a bystander's."]}}, "loss_by_H₂": {"equation": "C₄H₉S* + H₂ → BuSH + H*", "doubts": ["Some of these results are doubtful; see the notes after them."], "note": "In r²SCAN+rVV10 its top is crossed far faster than this, and the rate is set by the escape of what leaves.", "reaction_energy_with_the_by_product_adsorbed_eV": {"r²SCAN+rVV10": 0.46, "rev-vdW-DF2": 0.58, "optB88-vdW": 0.65, "spread": "0.19 eV (41%)"}, "reaction_energy_with_the_by_product_in_the_gas_eV": {"r²SCAN+rVV10": 1.57, "rev-vdW-DF2": 1.49, "optB88-vdW": 1.74, "spread": "0.25 eV (16%)"}, "vibrations": "calculated", "log10_rate_per_molecule_per_second": {"r²SCAN+rVV10": [-9.5, -5.2, -2.9], "rev-vdW-DF2": [-7.8, -4.5, -2.4], "optB88-vdW": [-10.8, -6.9, -4.3], "spread": [3.0, 2.4, 1.9]}, "notes_on_the_results": {"doubts": ["Another proposed path, which might be lower, came to nothing in DFT.", "A stretch of its way has no located saddle, and a higher one may lie there.", "Its saddle is very loose, or another motion's.", "This is of H₂'s binding. No bound state of the whole molecule was found.", "The layer is crowded, in that its weakest molecule gains 1.0 eV less than a lone one in r²SCAN+rVV10. Any one molecule's loss can relieve that, so a fast loss may only thin the layer."]}}}, "GaN": {"form": "a layer of C₄H₉S from BuSH, held by S–Ga bonds, in place of some of the face's OH (BuSH + OH* → C₄H₉S* + H₂O)", "doubts": ["Some of these results are doubtful; see the notes after them."], "molecules_in_the_cell": 3, "molecules_per_nm2": 2.9, "height_Å": 5.8, "bonds_to_the_face": {"S–Ga": {"for_each_molecule": 1.0, "mean_Å": 2.28}}, "share_of_the_face_hidden_from_above": 0.63, "widest_opening_from_above_Å": 5.4, "widest_opening_with_one_missing_Å": 5.8, "face's_protons_left_in_the_cell": {"O–H": 12}, "energy_of_adding_the_first_eV": {"r²SCAN+rVV10": -0.26, "rev-vdW-DF2": -0.26, "optB88-vdW": -0.32, "HSE06-D3(BJ)": -0.46, "ωB97M-V": -0.26, "spread": "0.20 eV (77%)"}, "notes_on_the_results": {"doubts": ["By r²SCAN+rVV10 this form wouldn't be taken up in 100 s at 100 Pa and then stay for a second, between 100 and 300 °C, so the layer may not form.", "The layer that we call full hides 63% of the face, not counting the face's own groups, and has an opening 5.4 Å wide. Molecules in another form might fill that."]}}}, "precursor_on_a_full_layer": {"Ru(0001)": {"note": "These take the layer as given, though r²SCAN+rVV10 doesn't show it to stay at 150 or 250 or 350 °C.", "whole_molecule": {"held_by": "no bond or hydrogen bond, going by distances", "shortest_distances_Å": {"its C to an inhibitor's H": 2.79}, "height_of_its_Ru_above_the_undisturbed_layer's_highest_heavy_atom_Å": 3.1, "bader_charge_of_the_bound_molecule_e": -0.01, "binding_energy_eV": {"r²SCAN+rVV10": -0.4, "rev-vdW-DF2": -0.31, "optB88-vdW": -0.5, "spread": "0.19 eV (48%)"}, "vibrations": "estimated", "desorption": {"log10_rate_constant_per_second": {"r²SCAN+rVV10": ["at once", "at once", "at once"], "rev-vdW-DF2": ["at once", "at once", "at once"], "optB88-vdW": [12.9, "at once", "at once"]}}}}, "GaN": "It wasn't calculated, since this layer isn't shown to stay at any of these temperatures, by any of the methods."}, "precursor_on_a_layer_with_one_molecule_missing": {"Ru(0001)": {"note": "These take the layer as given, though r²SCAN+rVV10 doesn't show it to stay at 150 or 250 or 350 °C.", "not_searched": ["The products of scission of its Ru–CO bond didn't keep their bonds as DFT relaxed them."], "whole_molecule": {"held_by": "no bond or hydrogen bond, going by distances", "shortest_distances_Å": {"its H to an inhibitor's H": 2.17}, "height_of_its_Ru_above_the_undisturbed_layer's_highest_heavy_atom_Å": 2.1, "bader_charge_of_the_bound_molecule_e": -0.01, "binding_energy_eV": {"r²SCAN+rVV10": -0.52, "rev-vdW-DF2": -0.46, "optB88-vdW": -0.69, "spread": "0.23 eV (44%)"}, "vibrations": "estimated", "desorption": {"log10_rate_constant_per_second": {"r²SCAN+rVV10": [12.7, "at once", "at once"], "rev-vdW-DF2": ["at once", "at once", "at once"], "optB88-vdW": [10.6, 12.0, 12.8]}}}, "fastest_reaction_by_r²SCAN+rVV10_at_250_C": {"equation": "Ru(tmm)(CO)₃ → C₇H₅O₃Ru* + H*, by C–H scission", "doubts": ["Some of these results are doubtful; see the notes after them."], "sort": "scission of one of its C–H bonds", "lengths_at_its_top_Å": {"C–H, parting": 1.51}, "reaction_energy_eV": {"r²SCAN+rVV10": -0.26, "rev-vdW-DF2": 0.15, "optB88-vdW": -0.02, "spread": "0.41 eV (158%)"}, "vibrations": "estimated", "log10_prefactor_per_second_at_250_C": 11.2, "notes_on_the_results": {"doubts": ["By r²SCAN+rVV10 at 250 °C its H could return within a second, so its rate holds only if that H is carried off.", "Its saddle wasn't followed down to the reactants and the products."]}}, "other_reactions": [{"doubts": ["Some of these results are doubtful; see the notes after them."], "r²SCAN+rVV10": {"reaction_energy_with_the_by_product_in_the_gas_eV": 0.19}, "notes_on_the_results": {"doubts": ["Its top is a constrained structure, and no saddle.", "Its top is a structure with its bonds held at the far end of the learned potential's path, which was still rising there.", "The path was still rising at its top, so the true one may be higher, unless that rise was only the springs' strain.", "In the learned potential its products didn't keep the equation's bonds while they lay together on the surface, so only their energy apart is given.", "Other bonds changed too, or an inhibitor was pushed up, and the energies include that."]}}]}, "GaN": "It wasn't calculated, since this layer isn't shown to stay at any of these temperatures, by any of the methods."}, "comparison": {"about": "These are calculated steps on ideal slabs, and no forecast of whether or where a film grows, even where the methods agree. A rule that we built on such steps called 22 of 50 published cases of selective deposition rightly (44%), where always saying “no selectivity” gets 25. What follows comes from the same states as the rates above. The precursor's uptake is how often an empty site gains it for at least a second. Where the bound molecule stays that long, every collision is assumed to count, less any that a calculated saddle before that state turns back. Otherwise it's the collisions times the chance of its likeliest reaction that leaves its central atom there. It has a range where a product can fall back or carry that atom off, or where the whole molecule, if it ignored its neighbours, would fill most sites but leaves within a second, as the further step that uses that state up takes a second or no time. Where r²SCAN+rVV10 has a by-product leave within that second, its calculated exit is the further step, and gives no range. By our own criterion the inhibitor stays where a lone molecule takes the layer's form within 100 s at 100 Pa, and then can't return to the gas within a second. A form that loses an H to a metal, or an acidic one to a bare metallic nitride's N or a metal's adsorbed O (whose hop to the metal is assumed), stays instead unless it's over 0.2 eV uphill in free energy, with that H adsorbed or gone as H₂ at 0.1 Pa, and always where we lack the H's energy. The layer is then taken to be complete, unless heat removes one of its molecules, or takes one over the top of a scission on a metal (other than a β hydrogen's), within a second, which may only thin it, and the precursor then has no rate. Nor has it where a form that wouldn't last crosses such a top, or loses one of two fragments other than H, sooner than it returns to the gas. Otherwise, where no form stays the surface is taken to be clean, though a few molecules may still break there, and where only another form does, whose layer wasn't calculated, the precursor has no rate. A layer is full by our own cut-off on what a further molecule gains, and a missing molecule's site is as it was before the inhibitor came. Further bonds, cross-links and reactions of a molecule's leftover ligands are left out, and only a few sorts of loss were searched. A form that has given off a by-product is assumed not to return, though on a hydroxylated oxide it might, by taking a neighbouring OH's proton.", "the_inhibitor's_fate": {"Ru(0001)": {"r²SCAN+rVV10": ["thins or decomposes", "thins or decomposes", "thins or decomposes"], "rev-vdW-DF2": ["thins or decomposes", "thins or decomposes", "thins or decomposes"], "optB88-vdW": ["thins or decomposes", "thins or decomposes", "thins or decomposes"]}, "GaN": {"r²SCAN+rVV10": ["reacts too slowly to stay", "reacts too slowly to stay", "reacts too slowly to stay"], "rev-vdW-DF2": ["reacts too slowly to stay", "reacts too slowly to stay", "reacts too slowly to stay"], "optB88-vdW": ["reacts too slowly to stay", "reacts too slowly to stay", "reacts too slowly to stay"], "HSE06-D3(BJ)": ["reacts too slowly to stay", "reacts too slowly to stay", "reacts too slowly to stay"], "ωB97M-V": ["reacts too slowly to stay", "reacts too slowly to stay", "reacts too slowly to stay"]}}, "log10_of_the_precursor's_uptake_on_Ru(0001)_over_that_on_GaN": {"without the inhibitor": {"rev-vdW-DF2": ["16.5 to 20.5", "14.3 to 17.3", "12.8 to 15.1"], "optB88-vdW": ["13.3 to 16.9", "11.7 to 14.5", "10.6 to 12.7"]}}, "at_250_C": {"the inhibitor": "By r²SCAN+rVV10, on Ru(0001) the inhibitor thins or decomposes, and on GaN it reacts too slowly to stay. On Ru(0001) heat breaks up a better-held molecule of the layer in very roughly 10^-6 s (C₄H₉S* → C₄H₉* + S*, +0.2 eV), though its fragments may rejoin. What that leaves can differ from the calculated gap.", "without the inhibitor": "By r²SCAN+rVV10, on Ru(0001) the precursor binds by 4.2 eV and stays, and is assumed to be taken up at every collision, which is an upper limit, as any barrier on its way in is left out. On Ru(0001) its bound state already has a bond far longer than in the gas, and so is partly reacted. On GaN the precursor is taken up by reacting (Ru(tmm)(CO)₃ → Ru(tmm)(CO)₂* + CO), at under 10^-10 s⁻¹, or at about 10^-8 s⁻¹ if the product of another path (O–H* + Ru(tmm)(CO)₃ → O–Ru(CO)₃(tmm·H)*), which can fall back, is used up at once. Its calculated uptake is at least tenfold faster on Ru(0001) by all 3 methods."}}, "run_times": {"about": "Measured hours of all the calculations that this pair draws on, most of which other records share. A card is a GPU.", "programs": ["dft", "dft", "PET-MAD-S 1.6.0", "dft-python", "simple-dftd3 1.7"], "r²SCAN+rVV10": {"core_hours": 2591.01}, "rev-vdW-DF2": {"core_hours": 337.0}, "optB88-vdW": {"core_hours": 334.77}, "HSE06-D3(BJ)": {"core_hours": 256.42}, "ωB97M-V": {"core_hours": 736.56, "card_hours": 0.01}, "searches, and other runs": {"core_hours": 1273.51, "card_hours": 0.3}}}